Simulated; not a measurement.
{"formula": "LaRh2AsP", "space_group": "P4/nmm", "property": "orbital make-up of the electronic states", "method": {"name": "r²SCAN, with Löwdin's projections of the states", "program": "our DFT code", "known_error": "In our tests on 61 crystals, our DFT code and VASP agreed within 0.05 eV on a centre and 1 point on a share nine times in ten, but another choice of orbitals often changes a share by 10 to 60% of itself, and typically moves a centre by 0.1 eV, or by 0.3 for an early metal's d and 0.7 for a metal's p."}, "notes": ["Our DFT code projects the states on free atoms' orbitals, made orthogonal by Löwdin's method, and our own script averages over energy, so counts and shares are approximate.", "A shell's centre is the mean energy of the middle 80% of its filled states, over all its element's atoms, and its marks are the means around their 10% and 90% points. Its count includes its share of the bonds, so a formally empty shell has one too.", "Energies are from the Fermi level, and states are counted down to −12 eV, or −17 for La 5d, As 4s, As 4p and P 3p. A shell may have gaps between its marks, so its centre is a mean and needn't be a level. Weight in a distant band can pull a mark far out, and the centre too.", "Densities of states are of both spins, and are converged to about 5%, except beside narrow peaks and in dips. Those at the Fermi level are averaged over about 0.1 eV, so beside a steep edge they take in its tail.", "The rest of the states lies in shells that aren't named, such as most elements' outer s, or in no orbital, as between the atoms. Most metals' empty p shells aren't projected on, so their neighbours' counts and shares take in part of that weight.", "The d shell of La is wide enough to take in part of the neighbours' states, so its weight in the filled states and at the Fermi level can be too high.", "The f shell of La is empty in the free atom, so its count is mixed in from other states, and its weight in the filled states and at the Fermi level depends much on the projection."], "caution": "The crystal's structure or ground state is in some doubt; see the notes after the results.", "values": {"filled_shells": {"La 5d": {"electrons_per_atom": 2.2, "centre_eV": null, "lower_mark_eV": null, "upper_mark_eV": -0.4}, "La 4f": {"electrons_per_atom": 0.2, "centre_eV": -2.13, "lower_mark_eV": -5.5, "upper_mark_eV": -0.3}, "Rh 4d": {"electrons_per_atom": 8.3, "centre_eV": -3.07, "lower_mark_eV": -5.4, "upper_mark_eV": -1.2}, "As 4s": {"electrons_per_atom": 1.5, "centre_eV": -11.75, "lower_mark_eV": -13.2, "upper_mark_eV": -5.3}, "As 4p": {"electrons_per_atom": 3.3, "centre_eV": -4.35, "lower_mark_eV": -6.9, "upper_mark_eV": -1.0}, "P 3p": {"electrons_per_atom": 3.5, "centre_eV": -4.49, "lower_mark_eV": -5.9, "upper_mark_eV": -1.1}}, "states_at_the_fermi_level_per_eV_per_atom": 0.55, "mean_states_per_eV_per_atom_in_ranges_from_the_fermi_level": {"−1.5 to 0 eV": 0.58, "−0.3 to 0 eV": 0.51, "0 to 0.3 eV": 0.6, "0 to 1.5 eV": 0.44}, "shares_at_the_fermi_level_percent": {"Rh 4d": 42, "La 5d": 20, "P 3p": 16, "As 4p": 9, "La 4f": 4, "As 4s": 2, "the rest": 7}, "states_at_the_fermi_level_per_eV_per_atom_of_its_element": {"La 5d": 0.55, "La 4f": 0.11, "Rh 4d": 0.59, "As 4s": 0.064, "As 4p": 0.25, "P 3p": 0.44}}, "structure": {"origin_choice": 2, "cell": {"a": 4.262, "c": 9.771}, "sites": [["La", "2c", 0.25, 0.25, 0.2501], ["Rh", "2a", 0.75, 0.25, 0], ["Rh", "2c", 0.25, 0.25, 0.6291], ["As", "2b", 0.75, 0.25, 0.5], ["P", "2c", 0.25, 0.25, 0.8707]], "relaxed_in": "r²SCAN", "starting_structure": "a calculated one from the Open Quantum Materials Database"}, "ground_state": {"method": "r²SCAN", "program": "our DFT code", "energy_above_hull_meV_per_atom": 116, "magnetic_order": "ferromagnetic", "kind_of_order_is_decided_in_this_method": false}, "notes_on_the_results": {"notes": ["Part of La 5d lies far down, among the s bands, which pull its lower mark down to −9.1 eV, and can pull its centre too, which comes out at −2.95 eV, so neither is given as a value.", "Within 1.5 eV of the Fermi level the density of states, per eV and atom and averaged over about 0.1 eV, is highest (0.80) at the lower end of that range. Within 1.5 eV of the Fermi level it is lowest (0.32) at +0.70 eV.", "The remaining notes are on the crystal's structure and ground state.", "The magnetic order is undecided, since the lowest states are too close to rank with confidence. DFT often gives a metal weak moments that the real one lacks, so this one's may not be real.", "The ground state leaves out spin–orbit coupling, which is strong on Rh, and can change or remove the moments, and with them the order and any gap."]}, "run_times": {"this_property": ["Our DFT code, r²SCAN single point with density of states (10 atoms, 256 k-points, 1,792-point k-mesh for the density of states, spin-polarised): 33 s on 16 vCPUs (AMD EPYC)."]}}